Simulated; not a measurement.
{"formula": "Ca6PbO8", "space_group": "Fm-3m", "property": "spin–orbit splittings at the band edges", "method": {"name": "r²SCAN with spin–orbit coupling", "program": "dft", "known_error": "In our tests on 11 semiconductors with no atom heavier than tellurium, r²SCAN's split-off energies were typically 5% under the measured ones (in Carrier and Wei, arXiv:cond-mat/0403409), while its gaps are usually too narrow, and its spin splittings have had only one test against measurement (Sakano et al., arXiv:1205.3005)."}, "notes": ["The bands, and so the gap, were made self-consistent with spin–orbit coupling, with no atom moved.", "The crystal has an inversion, which with time reversal keeps every level twofold, so no band's spins are split.", "The remaining notes are on the crystal's structure and ground state.", "The gap in r²SCAN is typically 20 to 30% too narrow, by our tests."], "structure": {"cell": {"a": 9.59}, "sites": [["Ca", "24d", 0, 0.25, 0.25], ["Pb", "4a", 0, 0, 0], ["O", "8c", 0.25, 0.25, 0.25], ["O", "24e", 0.2293, 0, 0]], "relaxed_in": "r²SCAN", "starting_structure": "a calculated one from the Alexandria database"}, "values": {"r²SCAN_gap_without_the_coupling_eV": 2.48, "r²SCAN_gap_with_the_coupling_eV": 2.48, "valence_top_at": "X", "conduction_bottom_at": "Γ", "valence_spin_splitting_meV": 0, "valence_spin_splitting_coefficient_α_eV_Å": 0, "conduction_spin_splitting_meV": 0, "conduction_spin_splitting_coefficient_α_eV_Å": 0}, "ground_state": {"method": "r²SCAN", "program": "dft", "energy_above_hull_meV_per_atom": 25, "magnetic_order": "none"}, "notes_on_the_results": {"notes": ["Without the coupling, neither edge is a threefold level that lies clear of the other bands, so no split-off energy is given."]}, "run_times": {"this_property": ["r²SCAN+SOC single point with band energies (15 atoms, 4×4×4 k-mesh, with a search for the band edges over many further k-points): 16 s on 16 vCPUs (Intel Xeon)."]}}